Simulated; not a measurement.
{"formula": "Li6Fe2O7", "space_group": "P-1", "property": "orbital make-up of the electronic states", "method": {"name": "r²SCAN+U (U = 2.5 eV on Fe), with Löwdin's projections of the states", "program": "our DFT code", "known_error": "In our tests on eleven compounds of Cr to Ni, VASP's U, which acts on other orbitals than our DFT code's, gave the d states 1 to 9 points more of the valence edge, in one made the lowest empty state another band's, and moved the d states' centre up by up to 0.4 eV and the anion's p down by up to 0.6 in the five where those were compared, while another choice of orbitals often changes a share by 10 to 60% of itself."}, "notes": ["Our DFT code projects the states on free atoms' orbitals, made orthogonal by Löwdin's method, and our own script averages over energy, so counts and shares are approximate.", "A shell's centre is the mean energy of the middle 80% of its filled states, over all its element's atoms, and its marks are the means around their 10% and 90% points. Its count includes its share of the bonds, so a formally empty shell has one too.", "What a shell has below the lowest energy that is counted, as in the 2s bands of N, O and F, is left out, so its count can be short.", "Energies are from the valence-band top, and states are counted down to −12 eV. A shell may have gaps between its marks, so its centre is a mean and needn't be a level. Weight in a distant band can pull a mark far out, and the centre too.", "The U lowers the filled states of the shell that it acts on and raises the empty ones, so these figures depend on its size.", "The shares of the highest filled and the lowest empty state are means over any states that are degenerate with them. Those within 0.3 eV can differ, since a flatter band nearby can outweigh that state.", "The rest of the states lies in shells that aren't named, such as most elements' outer s, or in no orbital, as between the atoms. Most metals' empty p shells aren't projected on, so their neighbours' counts and shares take in part of that weight.", "The remaining notes are on the crystal's structure and ground state.", "In our tests on oxides, the gap in r²SCAN with a U missed measured ones by 0.5 eV on average, and was about as often too wide as too narrow.", "r²SCAN+U can choose the wrong magnetic order, or give one to a crystal that really has none."], "caution": "The crystal's structure or ground state is in some doubt; see the notes after the results.", "structure": {"cell": {"a": 4.966, "b": 5.169, "c": 5.598, "alpha": 89.23, "beta": 71.77, "gamma": 83.86}, "sites": [["Li", "2i", 0.2734, 0.568, 0.4349], ["Li", "2i", 0.2726, 0.1275, 0.1618], ["Li", "2i", 0.3105, 0.1272, 0.6963], ["Fe", "2i", 0.2346, 0.659, 0.9411], ["O", "1a", 0, 0, 0], ["O", "2i", 0.011, 0.503, 0.7737], ["O", "2i", 0.4771, 0.7564, 0.6451], ["O", "2i", 0.453, 0.7424, 0.1264]], "relaxed_in": "r²SCAN+U (U = 2.5 eV on Fe)", "starting_structure": "a calculated one from the Open Quantum Materials Database"}, "values": {"filled_shells": {"Fe 3d": {"electrons_per_atom": 5.7, "centre_eV": -5.17, "lower_mark_eV": -6.6, "upper_mark_eV": -1.6}, "O 2p": {"electrons_per_atom": 5.2, "centre_eV": -2.26, "lower_mark_eV": -4.8, "upper_mark_eV": -0.6}}, "shares_within_0.3_eV_of_the_valence_band_top_percent": {"O 2p": 78, "Fe 3d": 19, "the rest": 4}, "shares_within_0.3_eV_of_the_conduction_band_bottom_percent": {"O 2p": 59, "Fe 3d": 34, "the rest": 7}, "shares_of_the_highest_filled_state_percent": {"O 2p": 81, "Fe 3d": 17, "the rest": 3}, "shares_of_the_lowest_empty_state_percent": {"O 2p": 55, "Fe 3d": 36, "the rest": 8}}, "ground_state": {"method": "r²SCAN+U", "program": "our DFT code", "energy_above_hull_meV_per_atom": 0, "magnetic_order": "antiferromagnetic"}, "notes_on_the_results": {"notes": ["The remaining notes are on the crystal's structure and ground state.", "The electrons with a U may settle in several states, and this is the lowest that a search found in this cell."]}, "run_times": {"this_property": ["Our DFT code, r²SCAN+U single point with density of states (30 atoms, 75 k-points, 792-point k-mesh for the density of states, spin-polarised): 2.2 min on 16 vCPUs (Intel Xeon)."]}}